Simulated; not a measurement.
{"formula": "Ag2PbNpBr8", "space_group": "P-1", "property": "effective masses", "method": {"name": "r²SCAN+rVV10 without spin–orbit coupling or phonons, as the bare bands' conductivity masses, averaged over each edge's carriers at 300 K", "program": "The DFT code and BoltzTraP2 26.3.1", "known_error": "We have no test on magnets or on bands as narrow as its electrons', whose masses depend strongly on the functional, and whose real carriers often hop as small polarons."}, "notes": ["A carrier's mass is the harmonic mean over directions.", "The distance to the next band is the least at one k-point, among the states within 0.1 eV of the edge.", "A density-of-states mass is that of one band with both spins which would hold as many carriers.", "The moments are held in their order, which a real crystal may have lost at 300 K. Another order, even of nearly the same energy, can halve or double a heavy mass.", "Values are capped at 50 mₑ. A heavier mass is only rough, and the interpolation's noise can make it far too light.", "In reality an actinide's 5f bands are much changed by spin–orbit coupling and by correlation, which are left out, so the figures for any edge that is made of them are only a rough guide.", "Coordinates of k are in the reciprocal axes of the conventional cell.", "The remaining notes are on the crystal's structure and ground state.", "A partly filled 5f shell has several states in r²SCAN, and a calculation can end in one that is up to 0.1 eV per atom above the lowest, with another gap and another ranking of the magnetic orders.", "The ground state's moments on neptunium are the spins alone, without the orbital moments that spin–orbit coupling brings. The real moments on neptunium, and their order, may be quite different, or they may vanish.", "r²SCAN puts the filled 5f levels of neptunium too high and the empty ones too low, so the real gap may be much wider than r²SCAN's, as it was by 1.5 to 2 eV in our tests of three dioxides.", "r²SCAN+rVV10 can choose the wrong magnetic order, or give one to a crystal that really has none."], "caution": "Some of these results are doubtful; see the notes after them.", "structure": {"cell": {"a": 6.802, "b": 6.818, "c": 8.773, "alpha": 71.33, "beta": 89.8, "gamma": 78.95}, "sites": [["Ag", "2i", 0.502, 0.2936, 0.1919], ["Pb", "1a", 0, 0, 0], ["Np", "1b", 0, 0, 0.5], ["Br", "2i", 0.083, 0.2768, 0.2016], ["Br", "2i", 0.1319, 0.233, 0.6703], ["Br", "2i", 0.3762, 0.7605, 0.514], ["Br", "2i", 0.4133, 0.7415, 0.0884]], "relaxed_in": "r²SCAN+rVV10", "starting_structure": "a calculated one from the Alexandria database"}, "values": {"electron_mass_mₑ": 20, "electron_masses_by_direction_mₑ": {"at 13° from the normal to the bc plane": 9.7, "at 22° from b": 30, "at 8° from c": "over 50"}, "electron_density_of_states_mass_mₑ": 9.1, "effective_density_of_conduction_states_at_300_K_per_cm3": 6.9e+20, "conduction_bottom_at": "zone-boundary point k = (0.5, 0, 0)", "distance_to_the_next_conduction_band_of_its_spin_eV": 0.01, "distance_to_the_conduction_bottom_of_the_other_spin_eV": 0.63, "hole_mass_mₑ": 1.2, "hole_masses_by_direction_mₑ": {"at 17° from [1−10]": 0.76, "at 20° from the normal to the ab plane": 0.92, "at 11° from [110]": 14}, "hole_density_of_states_mass_mₑ": 1.2, "effective_density_of_valence_states_at_300_K_per_cm3": 3.4e+19, "valence_top_at": "zone-boundary point k = (0.5, 0, −0.5)", "distance_to_the_next_valence_band_of_its_spin_eV": 0.34, "distance_to_the_valence_top_of_the_other_spin_eV": 0.13}, "ground_state": {"method": "r²SCAN+rVV10", "program": "dft", "energy_above_hull_meV_per_atom": 29, "magnetic_order": "ferromagnetic", "kind_of_order_is_decided_in_this_method": false}, "notes_on_the_results": {"notes": ["Electrons, whose edge lies at the zone-boundary point k = (0.5, 0, 0): 9.74 mₑ at 13° from the normal to the bc plane, 30.4 at 22° from b and 60 at 8° from c, with a harmonic mean of 19.7. Their density-of-states mass, that of one band with both spins which would hold as many carriers as all their valleys do, is 9.13 mₑ. At the edge's own wavevector, the next band of its spin lies 0.10 eV higher. Among the states within 0.1 eV of the edge, that vertical distance falls to about 0.01 eV. The other spin's edge lies about 0.63 eV higher.", "The gap of these bands, 0.83 eV, is well under HSE06's, 1.79, so their edges may be other states than the real ones, or have other shapes.", "The remaining notes are on the crystal's structure and ground state.", "The magnetic order is undecided, since the lowest states are too close to rank with confidence.", "The gap depends on the order: in r²SCAN+rVV10 and on the same k-points, another state, with opposed spins and no net moment, has a gap that is 0.05 eV wider."]}, "run_times": {"this_property": ["r²SCAN+rVV10 single point with band energies, 5 runs (12 atoms, 120 k-points, spin-polarised): from 70 s (bands at 260 k-points) to 4.1 min (bands at 320 k-points) on 16 vCPUs, summing to 13 min.", "BoltzTraP2, band interpolation and Boltzmann transport (12 atoms, 8 bands, 589 irreducible k-points): 6 s on 4 vCPUs (AMD EPYC).", "Together these used 3.5 vCPU-hours."]}}